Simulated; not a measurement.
{"formula": "HfTiON2", "space_group": "I4mm", "property": "elastic stiffness", "method": {"name": "r²SCAN, from the stresses under strains of about 1% with the atoms relaxed, at 0 K", "program": "dft", "known_error": "In our tests of r²SCAN on semiconductors and insulators without moments, the bulk modulus was typically 6% from the measured one (167 crystals), and the shear modulus 4%, mostly too high (57)."}, "notes": ["The constants are the independent ones, in Voigt's notation, with x along a and y in the plane of a and b.", "The first three moduli are a polycrystal's, as Hill's means of Reuss's and Voigt's bounds, and they give the sound speeds and the Debye temperature. The hydrostatic bulk modulus is a single crystal's, in the limit of zero pressure. The minimum conductivity is Cahill's estimate of what vibrations alone would carry in the same solid fully disordered, at high temperature, and isn't the crystal's.", "An elastically stable crystal can still have unstable vibrations.", "The values leave out spin–orbit coupling.", "The remaining notes are on the crystal's structure and ground state.", "The gap in r²SCAN is typically 20 to 30% too narrow, by our tests."], "caution": "Some of these results are doubtful; see the notes after them.", "values": {"bulk_modulus_GPa": 170, "shear_modulus_GPa": 45.5, "young_modulus_GPa": 125, "poisson_ratio": 0.38, "elastically_stable": true, "elastic_constants_GPa": {"C11": 211, "C12": 159, "C13": 129, "C33": 273, "C44": 23.4, "C66": 144}, "density_g_per_cm3": 5.73, "hydrostatic_bulk_modulus_GPa": 169, "bulk_modulus_bounds_GPa": [169, 170], "shear_modulus_bounds_GPa": [34.3, 56.7], "universal_anisotropy_index": 3.3, "bulk_over_shear_modulus": 3.73, "young_moduli_along_x_y_z_GPa": [86.0, 86.0, 183], "linear_compressibilities_along_x_y_z_per_TPa": [2.12, 2.12, 1.65], "longitudinal_sound_speed_km_per_s": 6.34, "transverse_sound_speed_km_per_s": 2.82, "mean_sound_speed_km_per_s": 3.18, "debye_temperature_K": 378, "minimum_lattice_thermal_conductivity_W_per_m_K": 1.1}, "structure": {"cell": {"a": 3.882, "c": 10.405}, "sites": [["Hf", "2a", 0, 0, 0], ["Ti", "2a", 0, 0, 0.3604], ["O", "2a", 0, 0, 0.189], ["N", "4b", 0, 0.5, 0.4233]], "relaxed_in": "r²SCAN", "starting_structure": "a calculated one from the Open Quantum Materials Database"}, "ground_state": {"method": "r²SCAN", "program": "dft", "energy_above_hull_meV_per_atom": 116, "magnetic_order": "none"}, "notes_on_the_results": {"notes": ["The crystal is so anisotropic that its polycrystal's shear modulus, and what follows from that, is only a rough guide.", "The remaining notes are on the crystal's structure and ground state.", "The crystal's relaxation began in space group Cm with 5 atoms in the primitive cell, and ended within 0.03 Å of the higher symmetry of space group I4mm."]}, "run_times": {"this_property": ["r²SCAN relaxation in a fixed cell for the elastic constants, 5 runs (5 atoms, 243 k-points): from 9 s (1 step) to 39 s (5 steps) on 4 vCPUs (Intel Xeon), summing to 2.5 min."]}}